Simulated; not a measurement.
{"formula": "CsTlIn2I8", "space_group": "R-3", "property": "Bader charges", "method": {"name": "r²SCAN+rVV10, with Bader's analysis of the density", "program": "our DFT code", "known_error": "In our tests on over 100 crystals, our DFT code's and VASP's mean charges of an element differed by 0.01 e in the median, and by about 0.3 e at most, in perchlorates, where our DFT code's match a calculation with all the electrons."}, "notes": ["A Bader charge is not an oxidation state: in a salt it's usually smaller, and in an alloy it also counts how the atoms share the space.", "Our own script averages the atoms' charges, and gives any maximum of the density on a bond between two like atoms of a non-metal or metalloid to those atoms.", "The values leave out spin–orbit coupling.", "The remaining notes are on the crystal's structure and ground state.", "Without spin–orbit coupling, the gap in r²SCAN+rVV10 of a halide of Tl or Pb is typically about 10% too narrow.", "With spin–orbit coupling a gap in r²SCAN+rVV10 is usually too narrow, so it needn't be nearer the real one than the gap without."], "values": {"mean_charges_e": {"Cs": 0.86, "Tl": 0.62, "In": 1.14, "I": -0.47}, "mean_basin_volumes_Å3": {"Cs": 44.2, "Tl": 33.9, "In": 21.8, "I": 53.3}}, "structure": {"cell": {"a": 7.719, "c": 32.013}, "sites": [["Cs", "3a", 0, 0, 0], ["Tl", "3b", 0, 0, 0.5], ["In", "6c", 0, 0, 0.2553], ["I", "6c", 0, 0, 0.3403], ["I", "18f", 0.0239, 0.382, 0.5609]], "relaxed_in": "r²SCAN+rVV10", "starting_structure": "a calculated one from the Alexandria database"}, "ground_state": {"method": "r²SCAN+rVV10", "program": "our DFT code", "energy_above_hull_meV_per_atom": 14, "magnetic_order": "none"}, "run_times": {"this_property": ["Our DFT code, r²SCAN+rVV10 single point with Bader charges (12 atoms, 81 k-points): 17 s on 16 vCPUs (Intel Xeon)."]}}